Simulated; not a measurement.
{"formula": "C10H8CdN2O4S", "space_group": "P-42_1m", "property": "point defect", "of": {"defect": "H vacancy", "site": ["H", "4e", 0.2115, 0.7115, 0.7493]}, "method": {"name": "r²SCAN+rVV10 supercell at one k-point, searched from several starting structures in PBEsol, corrected for its size, and set against HSE06's band edges", "program": "VASP 6.6.1, with our DFT code for the band edges and the permittivity, and pydefect 0.10.1 for the correction"}, "notes": ["The remaining notes are on the crystal's structure and ground state.", "The gap in r²SCAN+rVV10 is typically 20 to 30% too narrow, by our tests."], "caution": "Some of these results are doubtful; see the notes after them.", "structure": {"cell": {"a": 6.857, "c": 11.794}, "sites": [["N", "2c", 0, 0.5, 0.155], ["N", "2c", 0, 0.5, 0.7564], ["H", "4e", 0.2127, 0.7127, 0.164], ["H", "4e", 0.2115, 0.7115, 0.7493], ["H", "4e", 0.2228, 0.7228, 0.3711], ["H", "4e", 0.2224, 0.7224, 0.5397], ["Cd", "2c", 0, 0.5, 0.9592], ["C", "2c", 0, 0.5, 0.3929], ["C", "2c", 0, 0.5, 0.5185], ["C", "4e", 0.1186, 0.6186, 0.2132], ["C", "4e", 0.1183, 0.6183, 0.6985], ["C", "4e", 0.1227, 0.6227, 0.3305], ["C", "4e", 0.1228, 0.6228, 0.5809], ["O", "8f", 0.0166, 0.8268, 0.9256], ["S", "2a", 0, 0, 0]], "relaxed_in": "r²SCAN+rVV10", "starting_structure": "a measured one from the Crystallography Open Database"}, "values": {"stable_charges": null, "transition_levels": null, "formation_energy_with_fermi_level_at_valence_band_top_eV": null, "formation_energy_with_fermi_level_in_mid_gap_eV": null}, "ground_state": {"method": "r²SCAN+rVV10", "program": "our DFT code", "energy_above_hull_meV_per_atom": 237, "magnetic_order": "none"}, "notes_on_the_results": {"notes": ["Charges from +3 to −1 were calculated, in a supercell of 104 atoms whose images lie 9.7 Å apart. There, at one mean-value k-point, away from Γ, VASP relaxed ten defect structures with PBEsol, and then, with r²SCAN+rVV10, the best at each charge that the defect held. A relaxation stops, often at its first step in the second functional, once it is predicted to gain under 4 meV more in the first or 8 meV in the second, and that gain is counted. One that runs out of steps may have up to 50 meV left. The size correction (after Kumagai and Oba) uses a static permittivity of 4.6 to 5.2 by axis. Of three sites it is on the one that is lowest at a charge of +1, by 0.37 and 0.42 eV in PBEsol. Its other charges were started only there, and on another site its levels may differ. Of the four sites that H has, only three were calculated.", "The band edges are HSE06's, by our DFT code, 3.4 eV apart. Aligned by the mean electrostatic potential, HSE06's valence-band top lies 0.79 eV below r²SCAN+rVV10's, and its conduction-band bottom 0.38 eV above r²SCAN+rVV10's, whose gap is 2.23 eV with the supercell's settings. Unless it is said below, a deep level stays put while those edges move, so its depth changes by that edge's shift.", "The defect's levels aren't settled, since at a charge of +2 a run didn't finish or didn't settle, and at a charge of 0 the whole cell rearranged. Started from the same rearrangement, the perfect supercell falls by 0.30 eV in PBEsol, so at the search's rough settings the crystal itself isn't stable.", "The study goes on without counting those runs of the defect, so none of the numbers below is settled. That leaves no calculated state at a charge of +2 and 0, though one there may be stable. It may lie far lower, so any formation energy below may be far too high, and any charge beyond those that were calculated is a guess. The perfect crystal itself may gain by the distortion that one of the defect's states sets off. As the Fermi level rises through the gap, the defect's charge goes from +1 to −1. (+1/−1) isn't settled: at a charge of 0, a state that holds its electron may be missing. Whatever that state's energy, the charges +1 and −1 cross 1.78 eV above the valence-band top and 1.62 eV below the conduction-band bottom, so the donor level is at least that deep. The charge of −1 may not be stable at all, since the state at a charge of 0 may lie lower.", "At a charge of +1, its nearest C (at first 1.08 Å away) moves about 0.1 Å outwards. At a charge of −1, its nearest C (at first 1.08 Å away) moves about 0.05 Å inwards.", "Formation energy, not settled: 3.65 eV with the Fermi level in mid-gap (1.95 eV at the valence-band top and 2.12 eV at the conduction-band bottom), with a chemical potential, counted from the element at 0 K, of −0.45 eV for H, in equilibrium with elemental C, solid NH₄CH₂O₂N from the Materials Project, solid NH₄HCO₃ from the Materials Project and solid (NH₄)₄(CO₃)(HCO₃)₂·H₂O from the Materials Project. By these energies the crystal can't form from H₂, N₂ and O₂ at 1000 K and 1 bar (−0.71 eV for H, −1.03 eV for N and −1.10 eV for O), so, of the growths that its competing phases allow, the one that needs the least of those gases is taken, whether or not it is the best. These energies put the crystal 237 meV per atom above its competing phases of other formulas, so it is taken as level with them, which narrows the chemical potentials' range or fixes them.", "At a charge of +2 and 0 at least one starting structure didn't settle, or rearranged the whole cell, and is left out. Not every starting structure settled in the search for a distortion that traps an electron at a charge of +1, so a lower state at a charge of 0 may have been missed.", "These further numbers aren't settled. A state at a charge of 0 isn't counted, since the whole cell rearranged. If it is counted, then by r²SCAN+rVV10's own states, at +1, 0 and −1, (+1/0) lies 0.17 eV inside the valence band, and the charge is 0 throughout the gap. A rearranged cell's energy may include the 0.30 eV that the perfect supercell gains too. The formation energy in mid-gap is then 1.78 eV, under the conditions of growth that favour the defect most. At a charge of 0 the search for a trapped electron found one that is bound by 2.94 eV, but its level reached the gap's other edge, where this method can't follow it. The distortion that traps the electron costs 0.26 eV, so that its light would peak at 0.19 eV."], "on_the_method": {"known_error": "This sort of defect wasn't checked systematically, but donors' levels deeper than 0.1 eV were 0.4 eV from measured ones on average, and anion vacancies' 0.6 eV; formation energies were 0.5 eV off for Schottky and Frenkel pairs, nearly all in halides, and a like calculation of neutral oxygen vacancies was 0.8 eV off."}}, "run_times": {"this_property": ["Our DFT code, r²SCAN single point (52 atoms, 16 k-points): 25 s on 4 vCPUs (AMD EPYC).", "Our DFT code, r²SCAN single point (52 atoms, 64 k-points): 18 s on 16 vCPUs (AMD EPYC).", "Our DFT code, r²SCAN single point with band energies, 3 runs (52 atoms, 16 k-points): from 14 s (bands at 9 k-points) to 23 s (bands at 34 k-points) on 16 vCPUs (AMD EPYC), summing to 55 s.", "Our DFT code, HSE06 single point with band energies (52 atoms, 18 k-points, bands at 2 k-points): 2.9 min on 16 vCPUs (AMD EPYC).", "Our DFT code, r²SCAN single point with band energies (52 atoms, 75 k-points, bands at 4 k-points): 10 s on 16 vCPUs (AMD EPYC).", "Our DFT code, r²SCAN DFPT Γ-point phonons, permittivity and Born charges with their ground state (52 atoms, 36 k-points, further k-points of its own for the field's response): 3.0 min on 16 vCPUs (AMD EPYC).", "pydefect, finite-size charge corrections, 15 runs: 2 to 4 s each on 4 vCPUs, summing to 36 s.", "Its runs, timed or not, include those on the perfect crystal, and any on an element, but not those behind its hull of competing phases."]}}